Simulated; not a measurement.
{"fragment": "Cu(CF3C(O)CC(CF3)O)", "formula": "CuC5O2F6", "face": "θ-CuAl₂(101)", "about": "Part of a network of reactions for the thermal atomic layer deposition of CuAl2 on itself. The slab was cut from the crystal at rev-vdW-DF2's lattice (a = 6.044, c = 4.870 Å), and is 6.3 Å thick, with its lowest 42% of atoms held and Al and Cu outermost. In rev-vdW-DF2 its surface energy is 20% above that of the lowest face that was tried, (001), at chemical potentials midway between those of the film's equilibria with its two neighbouring solids. In rev-vdW-DF2's tests of this slab with Cl, CO and an adatom, a finer k-mesh than the energies' moved an energy of adsorption by up to 0.03 eV (2.5%), a wider cell (where the site was the same) by 0.01 eV (1.1%), and more held layers by 0.11 eV (10.4%), where the percentages are of those energies' mean size. By rev-vdW-DF2's static energies this ending would take up more Al even at the film's Al-poor limit, so a lone fragment here binds to a face that would probably be partly covered. The film is taken to be this form of the crystal, though it may grow in another, or be amorphous.", "method": "Plane-wave PAW DFT. rev-vdW-DF2 made the structures and vibrations, from starts that learned potentials proposed, and r²SCAN+rVV10, optB88-vdW and RPBE are single points on those structures. optB88-vdW is close kin to rev-vdW-DF2, so their agreement shows little, and RPBE has no dispersion, so it binds large fragments too weakly. A star marks what is adsorbed. Each fragment is alone in its cell on a clean face, where a film that grows is crowded and rough. Energies are electronic, with no zero-point energy unless they say so. The slab is Al64Cu32, with its lowest 40 atoms held, in a cell of 1.88 nm² by 25 Å, with a dipole correction. Its k-mesh is 2×2 shifted for structures and 2×2 shifted for energies, which are extrapolated from a Gaussian smearing of 0.2 eV. Each energy had a search for lower electronic states. rev-vdW-DF2's also tested for a magnet, and the other methods have spin only where it found one. Free molecules and solids were relaxed in rev-vdW-DF2 too, in cells and meshes of their own, and each method has one cutoff for them and the slab. Atoms count as bonded within 1.22 times the sum of their covalent radii plus 0.1 Å, and hollows of different stacking aren't told apart. Wavenumbers are with the slab held still, so by the reduced mass the stretch of a bond to one of its atoms is too low, by up to about half where that atom is much the lighter.", "search": "The learned potential PET-MAD relaxed 112 starts, which were made by docking it at random sites. It then tried 96 changes to the lowest. Another learned potential relaxed 144 more starts. DFT relaxed 4 of the proposed structures.", "known_errors": ["Against 9 binding energies of H, O and small molecules on Ru, Rh and Ir, derived from measurements, the mean absolute error was 0.33 eV (29% of the mean size) in rev-vdW-DF2, 0.49 (43%) in r²SCAN+rVV10, 0.33 (29%) in optB88-vdW and 0.29 (25%) in RPBE. In rev-vdW-DF2, all of them were too strong. RPBE's error is mostly that of NH₃ and two alkanes, which it binds too weakly or not at all. In rev-vdW-DF2, 7 differences between them of over 0.2 eV (0.61 on average) were 25% off, and 100% had the right sign. So rev-vdW-DF2 missed our pass mark (0.2 eV and 25%, with differences under 50% off and 85% right in sign). Trends between faces are barely tested. No measured case had a halogen, a precursor or a large ligand, or was on Mo or a compound.", "In all 26 whole reactions that were checked against tabulated enthalpies (of metal halides, carbonyls and RuO₄), all four methods put the way from the gaseous precursor to the film too far uphill, by a mean 1.6 to 1.9 eV a molecule (47% to 57% of the mean size). Their spread doesn't show this error, and how it's shared among the steps is unknown.", "A random 75 early fragments were searched again, about three times as hard and from another seed. In rev-vdW-DF2 that found a state over 0.1 eV lower (3% of a mean formation energy) in 6 of them, by at most 0.8 eV. The larger ones among them had had about 50 to 65 starts on PET-MAD, where later ones have 112."], "first_starts_that_became_something_else_on_PET-MAD": {"Cu(CF2C(O)CC(CF3)O)* + F*": 13, "Cu* + CF3C(O)CC(CF3)O*": 7, "Cu(CF3C(O)CC(CF)O)* + 2 F*": 7, "CuO* + CF3CCC(CF3)O*": 2, "others": 3}, "formation_energy_eV": {"reaction": "Cu(solid) + 2 H2O(g) + 5 CH4(g) + 6 HF(g) → Cu(CF3C(O)CC(CF3)O)* + 15 H2(g)", "rev-vdW-DF2": 8.43, "r²SCAN+rVV10": 8.94, "optB88-vdW": 8.03, "RPBE": 11.25, "range": "3.22 eV, 35% of their mean size (0.91 eV without RPBE)", "signs": "agree"}, "in_rev-vdW-DF2": {"bonded": "Cu to 5 Al and 1 Cu; O to 1 Al (×2); C to 1 Al and 1 Cu", "bonds_to_the_slab_Å": {"Cu1–Al(s)": [2.42, 2.46, 2.56, 2.7, 2.75], "Cu1–Cu(s)": [2.5], "O2–Al(s)": [1.83], "C4–Cu(s)": [2.1], "C4–Al(s)": [2.2], "O6–Al(s)": [1.85]}, "own_bonds_Å": {"O2–C3": 1.3, "C3–C4": 1.4, "C4–C5": 1.39, "Cu1–O6": 2.1, "C5–O6": 1.36, "C5–C7": 1.52, "C7–F8": 1.35, "C7–F9": 1.35, "C7–F10": 1.37, "C3–C11": 1.53, "C11–F12": 1.36, "C11–F13": 1.35, "C11–F14": 1.35}, "bader_charge_e": -2.84, "bader_charges_e": {"Cu1": -0.75, "O2": -1.3, "C3": 0.73, "C4": -0.53, "C5": 0.53, "O6": -1.29, "C7": 1.75, "F8": -0.61, "F9": -0.63, "F10": -0.63, "C11": 1.77, "F12": -0.62, "F13": -0.61, "F14": -0.63}, "work_function_eV": {"clean": 4.58, "with_it": 4.91}, "d_band_centre_of_the_bonded_atoms_when_clean_eV": -3.3, "largest_move_of_a_slab_atom_Å": 0.25, "poses_and_their_eV_above_it_on_the_structures_mesh": [["Cu to 5 Al and 1 Cu; O to 1 Al (×2); C to 1 Al and 1 Cu", 0.0], ["Cu to 4 Al and 1 Cu; O to 1 Al (×2); C to 1 Cu", 0.11]], "structure_Å": "Cu1 0.00 0.00 0.42; O2 -1.20 -5.29 1.43; C3 -1.01 -4.12 1.97; C4 -1.31 -2.91 1.33; C5 -1.95 -1.81 1.87; O6 -1.73 -0.52 1.48; C7 -2.97 -1.88 3.00; F8 -2.54 -1.24 4.10; F9 -3.27 -3.15 3.34; F10 -4.14 -1.28 2.62; C11 -0.27 -4.17 3.30; F12 0.96 -4.72 3.12; F13 -0.93 -4.95 4.19; F14 -0.11 -2.95 3.84; Al(s) 0.38 -0.07 -1.97; Al(s) -0.56 2.28 -0.61; Al(s) -0.07 -2.60 -0.46; Cu(s) 2.06 -1.24 -0.25; Al(s) -2.64 -0.19 -0.10; Al(s) 2.07 1.28 0.03; Al(s) -2.20 -5.40 -0.10; Cu(s) -2.66 -2.95 -0.28"}, "run_times": ["a search for a fragment's poses with the learned potential PET-MAD (110 atoms): 1,301 s on 16 vCPUs (Intel Xeon).", "relaxations with a learned potential, and not DFT (110 atoms): 47 s on one shared H100.", "rev-vdW-DF2 relaxation of a slab, 5 runs (96 to 110 atoms): 142 to 483 s each on 16 vCPUs (AMD EPYC, Intel Xeon).", "rev-vdW-DF2 single point on a slab, with a search for lower electronic states, 3 runs (96 to 110 atoms): 40 to 262 s each on 16 vCPUs (AMD EPYC, Intel Xeon).", "r²SCAN+rVV10 single point on a slab, with a search for lower electronic states, 2 runs (96 to 110 atoms): 136 to 148 s each on 16 vCPUs (AMD EPYC, Intel Xeon).", "optB88-vdW single point on a slab, with a search for lower electronic states, 2 runs (96 to 110 atoms): 31 to 90 s each on 16 vCPUs (AMD EPYC, Intel Xeon).", "RPBE single point on a slab, with a search for lower electronic states, 2 runs (96 to 110 atoms): 27 to 71 s each on 16 vCPUs (AMD EPYC, Intel Xeon).", "rev-vdW-DF2 force constants of an adsorbate by finite differences in the DFT code, 3 runs (110 atoms): 725 to 1,311 s each on 16 vCPUs (AMD EPYC, Intel Xeon)."]}